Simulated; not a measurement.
{"property": "capture of carriers at a defect's level", "host": "SiGe, ordered as zinc blende (the real alloy is random)", "formula": "SiGe", "space_group": "F-43m", "defect": "B on a site of Si next to a vacancy of Si", "symbol": "B_Si–v_Si", "level": "(-2/-3)", "series": ["Capture at the levels of B_Si–v_Si in SiGe, ordered as zinc blende (the real alloy is random)", "Capture at the (-2/-3) level of B_Si in SiGe, ordered as zinc blende (the real alloy is random), alone and with a neighbouring defect", "Capture at the (-2/-3) level of v_Si in SiGe, ordered as zinc blende (the real alloy is random), alone and with a neighbouring defect"], "method": "Every value is calculated by DFT, and not measured, in our plane-wave PAW DFT code. Each is under its method's name: the screened hybrid HSE06; DD-r²SCAN, which is r²SCAN with a share of 1/ε∞ = 0.081 of unscreened exact exchange; the middle-range hybrid HISS; or plain r²SCAN, whose gap is too narrow. The cell has 216 sites, on r²SCAN's lattice, with a shifted 2×2×2 k-mesh and smooth cutoffs centred on 360 eV (HSE06 and HISS) and 390 eV (DD-r²SCAN and r²SCAN). The defect's runs and the band edges take large frozen cores for Ge. Each charge's start came from a search of many sites, shapes and spins in r²SCAN and HSE06, on an earlier build. HSE06 relaxed those starts. To find two states that a downhill path joins, one charge's structure is then given the other charge and relaxed. Each method relaxed both states at those spins, and followed each along the line through the minima, with closed shells kept unpolarised. Lower electronic states were searched for at both minima's structures, and not at the other points. The points take a looser SCF tolerance than the default, which moved a test's energy by under 0.2 meV. Where the carrier leaves its orbital on the defect, the difference of the two curves is extended as a straight line. Levels have Kumagai and Oba's correction (Phys. Rev. B 89, 195205), and count from that method's own band edges. Cross-sections follow Alkauskas, Yan and Van de Walle (Phys. Rev. B 90, 075202), on each method's anharmonic curves. All take HSE06's electron–phonon coupling with the bands within 26 meV of the edge, uncorrected for the cell's charge, and a point charge's Sommerfeld factor at HSE06's harmonic mean mass. That analysis is by our own code. There is no spin–orbit coupling, dispersion term, vibrational entropy or narrowing of the gap by vibrations.", "lab_check": {"result": "This kind missed most of the marks that were set before it was compared with measurements. Only its levels passed. The figures are HSE06's, mostly for Si, Ge and GaN, and no gate oxide or silicon nitride was checked.", "levels": "Passed in HSE06 and DD-r²SCAN, and missed in the other two. 55 of 57 were found, and missed by 0.13 eV on average (10% of the gap), and by up to 0.67. DD-r²SCAN's missed by 0.13, HISS's by 0.18 and r²SCAN's by 0.28. Differences within a host missed by 0.14 eV, which is 90% of their mean size, though those over 0.2 eV had the right sign in 93% of pairs. The only three in oxides (Ga₂O₃ and ZnO) were all about 0.4 eV too shallow (34 to 71% of their depth). HSE06's gaps of GaN and AlN are 8% too narrow, and the other hybrids' 5 to 16% too wide. Oxides' gaps may be further off.", "relaxation_energies": "Missed. 20 were too large by 0.17 eV on average (53% of the measured mean), as an offset and not a factor, and the other hybrids' were larger still. In GaN about 0.07 eV of that comes from how the measured ones are defined. Changes within a host were good to 28%, and those over 0.1 eV had the right sign in 96% of pairs. Ten phonon energies were 37% too low, largely as they leave out the ions beyond the cell.", "light": "Missed. All 16 energies were too low, by 0.45 eV on average (17%; DD-r²SCAN's missed by 12% and HISS's by 11%) and by up to 1.3 in ZnO, though changes over 0.2 eV within a host all had the right sign. Ten widths in GaN were within 11% on average, but their order was unreliable.", "cross_sections": "Missed badly. 30 of 44 got a value. The 16 that release under three times their relaxation energy were off by a median factor of 10, and by up to 10⁵. The other 14 were off by a median factor of about 6,000, and by up to 10¹⁰ or more, nearly all too low, as were all 7 at attractive centres.", "barriers": "Missed. The cross-sections' own had a value for only 11, which missed by 0.02 eV on average, or as much as their size. Of the 16 classical barriers on the curves, 8 were under 0.1 eV, and the rest were 0.12 to 2.3 eV. So a high barrier or a small cross-section here doesn't show that the real capture is slow."}, "known_error": "A random sample, of 69 levels of 25 defects, was repeated in HSE06 in a cell about twice as large, at one k-point. In gaps over 2 eV the levels moved by 0.3% of the gap on average, the relaxation energies by 1.5% of their mean and the barriers by 5% of theirs. In narrower gaps those were 1.3%, 7% and 27%, the last mostly in a few cases. Cross-sections typically moved under twofold, but at worst by over 10⁵ (in Ge). By the later, fuller set of those repeats, about one in nine distances between the minima, and one in seven Huang–Rhys factors, moved by 10% or more. Searching 26 crossings in all coordinates changed their barriers by about 20% of their mean, and lowered 5 by over 0.1 eV. In a small cell, VASP's HSE06 repeated 172 sums of the two relaxation energies to 0.3% of their mean in the wider gaps, and to 0.5% in the narrower. In one more it ended in another electronic state, and was 55% higher. A barrier that rests on an extended curve is rough. Searching 61 defects again, with three times the random moves, found a lower state at 7 of their 183 stable charges (4%).", "definitions": "Q is the mass-weighted distance along the straight line from the higher charge's minimum (x = 0) to the lower's (x = 1). A charge's relaxation energy is its energy at the other's structure above its own minimum. Its phonon energy is from the cell's curvature along Q about that minimum, and its Huang–Rhys factor counts the phonons in its relaxation. A barrier on the curves is the least classical energy at which the two states meet, with the carrier at its band's edge. Tunnelling or a crossing off the line can make a real activation energy far lower, and a repulsive centre's field adds to it. Marcus's is (released − λ)²/4λ, for the mean relaxation energy λ, where the two are within twofold. A capture is inverted if it releases more than the final charge's relaxation energy. Light's energies are vertical ones, between the level and that band's edge. They're given where they lie in the gap and both charges keep the carrier on the defect, and don't show that it glows. A width is at half height, for a Gaussian. It takes one vibration along the line for all those in the cell, and so is narrower than they would give wherever soft and stiff ones both take part. A cross-section is for direct capture by many phonons alone, into one final structure, and is the coefficient over √(3kT/m), with the density-of-states mass. It leaves out capture through excited or hydrogen-like states, other vibrations, Auger capture and light, so a real one can be far larger. The carrier is taken to be in its band, though many oxides trap holes by themselves. A host's atom between the sites, with an empty site beside it, has sometimes just swung aside by about 1 Å, with its bonds whole. A small v is a vacancy.", "notes_with_values_in_HSE06_unless_they_name_another_method": ["Some of these results are doubtful; see the notes after them."], "band_gap_eV": {"HSE06": 1.09, "DD-r²SCAN": 1.1, "HISS": 1.35, "r²SCAN": 0.77}, "level_above_valence_band_eV": {"HSE06": 1.04, "DD-r²SCAN": 1.09, "HISS": 1.34, "r²SCAN": 0.84}, "distance_between_the_minima_u½Å": {"HSE06": 3.57, "DD-r²SCAN": 3.71, "HISS": 3.3, "r²SCAN": 3.0}, "longest_move_of_an_atom_Å": {"HSE06": 0.23, "DD-r²SCAN": 0.22, "HISS": 0.27, "r²SCAN": 0.19}, "states": [{"charge": -2, "net_spin_μB": 1, "structure_in_HSE06": "One B lies on a 4-fold site of Si, with 4 Ge at 2.09 to 2.16 Å. A 4-fold site of Si is empty, 3.95 Å from the B.", "relaxation_energy_eV": {"HSE06": 0.17, "DD-r²SCAN": 0.21, "HISS": 0.19, "r²SCAN": 0.1}, "phonon_energy_meV": {"HSE06": 11, "DD-r²SCAN": 12, "HISS": 13, "r²SCAN": 11}, "Huang_Rhys_factor": {"HSE06": 15.0, "DD-r²SCAN": 18.0, "HISS": 15.0, "r²SCAN": 8.7}}, {"charge": -3, "net_spin_μB": 0, "structure_in_HSE06": "One B lies on a 4-fold site of Si, with 4 Ge at 2.11 to 2.14 Å. A 4-fold site of Si is empty, 3.95 Å from the B.", "relaxation_energy_eV": {"HSE06": 0.16, "DD-r²SCAN": 0.23, "HISS": 0.2, "r²SCAN": 0.12}, "phonon_energy_meV": {"HSE06": 10, "DD-r²SCAN": 12, "HISS": 13, "r²SCAN": 11}, "Huang_Rhys_factor": {"HSE06": 15.0, "DD-r²SCAN": 19.0, "HISS": 16.0, "r²SCAN": 11.0}}], "electron_capture": {"reaction": "B_Si–v_Si(-2) + e⁻ → B_Si–v_Si(-3)", "centre": "repulsive", "energy_released_eV": {"HSE06": 0.06, "DD-r²SCAN": 0.01, "HISS": 0.01, "r²SCAN": -0.06}, "barrier_on_the_curves_eV": {"HSE06": 0.02, "DD-r²SCAN": 0.05, "HISS": 0.04, "r²SCAN": 0.07}, "Marcus's_barrier_eV": {"HSE06": 0.02, "DD-r²SCAN": 0.05, "HISS": 0.04, "r²SCAN": 0.07}, "absorbed_light_that_frees_the_carrier_eV": {"HSE06": 0.23, "DD-r²SCAN": 0.21, "HISS": 0.2}, "doubts_on_the_cross_section": "The coupling is that of one of several orbitals of nearly the same energy, so the carrier's own may differ.", "direct_multiphonon_cross_section_at_300_K_cm²": {"HSE06": 5.8e-18, "HISS": 9.9e-19}, "its_range_among_the_hybrids_in_decades": 0.8, "in_HSE06": {"coupling_eV_per_u½Å": 0.0084, "coupling_taken_at": "B_Si–v_Si(-3)", "Sommerfeld_factor_at_300_K": 0.0029, "coefficient_at_300_K_cm³_per_s": 1.2e-10, "cross_section_cm²": {"150 K": 7.2e-19, "450 K": 1.3e-17}, "its_activation_energy_near_300_K_eV": 0.06}}, "hole_capture": {"reaction": "B_Si–v_Si(-3) + h⁺ → B_Si–v_Si(-2)", "centre": "attractive", "energy_released_eV": {"HSE06": 1.04, "DD-r²SCAN": 1.09, "HISS": 1.34, "r²SCAN": 0.84}, "barrier_rests_on_an_extended_curve_in": "DD-r²SCAN and HISS", "barrier_on_the_curves_eV": {"HSE06": "not found, as too few points count", "DD-r²SCAN": 1.6, "HISS": "over 2.5", "r²SCAN": "not found, as the level stops moving"}, "Marcus's_barrier_eV": {"HSE06": 1.17, "DD-r²SCAN": 0.86, "HISS": 1.68, "r²SCAN": 1.22}, "emitted_light_eV": {"HSE06": 0.87, "DD-r²SCAN": 0.88, "HISS": 1.15, "r²SCAN": 0.74}, "its_width_at_0_K_eV": {"HSE06": 0.08, "DD-r²SCAN": 0.1, "HISS": 0.09, "r²SCAN": 0.05}, "doubts_on_the_cross_section": "The coupling is that of one of several orbitals of nearly the same energy, so the carrier's own may differ. An attractive centre often captures much faster through its hydrogen-like states.", "direct_multiphonon_cross_section_at_300_K_cm²": {"HISS": "under 1e-24"}, "in_HSE06": {"coupling_eV_per_u½Å": 0.018, "coupling_taken_at": "B_Si–v_Si(-3)", "Sommerfeld_factor_at_300_K": 16.0}}, "agreement_between_methods": {"the_level_lies": {"in the gap's upper half": "HSE06, DD-r²SCAN and HISS", "outside the gap": "r²SCAN"}, "the_lower_barrier_on_the_curves_is": {"the electron's": "DD-r²SCAN and HISS"}, "the_electron's_capture_is": {"not inverted": "HSE06, DD-r²SCAN, HISS and r²SCAN"}, "the_hole's_capture_is": {"inverted": "HSE06, DD-r²SCAN, HISS and r²SCAN"}, "range_of_λ_among_the_hybrids_as_percent_of_its_mean": 30}, "atoms_in_HSE06": {"orbital_that_takes_the_carrier": "By Löwdin's projections at x = 0.5 and one k-point, which can make like atoms differ, it has 22% on Ge4 (mostly p), 11% on Ge2 (mostly p), 7% on Ge3 (mostly p) and 6% on Ge1 (mostly p), and 14% on the half of the atoms that is furthest from the defect.", "bonds_and_near_distances_that_change_most_Å_from_-2_to_-3": ["Ge3–Ge4 3.835 → 3.417", "Ge2–Ge1 3.444 → 3.289", "Ge3–Ge2 4.010 → 3.856", "Ge4–Si3 2.423 → 2.482", "Ge3–Si5 2.417 → 2.468", "Ge2–Si4 2.417 → 2.448", "Si2–Ge1 2.413 → 2.440", "Si3–Ge8 2.412 → 2.438", "Ge2–Si1 2.470 → 2.448"], "shortest_distances_between_a_vacancy's_neighbours_Å": ["Ge–Ge 3.29 → 3.29 (3.92 in the perfect crystal)", "Ge–Ge 3.44 → 3.29 (3.92 in the perfect crystal)", "Ge–Ge 3.49 → 3.44 (3.92 in the perfect crystal)", "Ge–Ge 3.54 → 3.42 (3.92 in the perfect crystal)", "Ge–Ge 3.83 → 3.42 (3.92 in the perfect crystal)", "Ge–Ge 4.01 → 3.86 (3.92 in the perfect crystal)"], "columns": "atom | place at x = 0, in Å from the defect's middle | move to x = 1, in Å | moments at x = 0 and 1, in μB", "nearest_atoms": ["B1 | -1.39 1.41 -0.03 | -0.02 -0.02 0.00 | 0.00 0.00", "Ge1 | 2.47 -0.08 -1.07 | 0.06 -0.04 0.05 | 0.03 0.00", "Ge2 | 2.52 -2.69 1.17 | 0.06 0.09 -0.04 | 0.15 0.00", "Ge3 | -0.17 0.28 1.25 | 0.03 -0.16 -0.16 | 0.00 0.00", "Ge4 | 0.18 -2.70 -1.14 | -0.08 0.15 0.11 | 0.25 0.00", "Ge5 | -0.14 2.64 -1.25 | 0.00 -0.03 0.00 | 0.00 0.00", "Ge6 | -2.61 0.12 -1.23 | -0.03 0.01 -0.02 | 0.00 0.00", "Ge7 | -2.62 2.62 1.27 | 0.00 -0.02 -0.02 | 0.00 0.00", "Si1 | 4.05 -1.47 2.68 | 0.05 -0.02 0.02 | 0.06 0.00", "Si2 | 1.37 1.38 -2.65 | 0.01 -0.04 0.04 | 0.00 0.00", "Si3 | 1.36 -4.15 -2.67 | -0.04 0.10 0.10 | 0.03 0.00", "Si4 | 1.44 -4.17 2.75 | 0.03 0.05 -0.05 | 0.01 0.00", "Si5 | 1.39 1.38 2.73 | -0.02 -0.09 -0.08 | 0.00 0.00", "Ge8 | 0.01 -5.55 -4.10 | 0.01 0.05 0.05 | 0.02 0.00"]}, "curves_in_HSE06": {"columns": "x | Q in u½Å | the cell's energy in eV above its own minimum, of B_Si–v_Si(-2) | of B_Si–v_Si(-3). Brackets mark a point that the curve leaves out, as one charge's electrons are changing their state there or before it, and a dash one that wasn't obtained.", "points": ["-3.23 | -11.54 | 2.601 | –", "-2.42 | -8.63 | 1.409 | –", "-1.64 | -5.85 | 0.620 | –", "-0.86 | -3.07 | 0.160 | (0.497)", "0.00 | 0.00 | 0.000 | 0.156", "0.25 | 0.89 | 0.012 | 0.088", "0.50 | 1.79 | 0.047 | 0.040", "0.75 | 2.68 | 0.102 | 0.010", "1.00 | 3.57 | 0.170 | 0.000", "1.94 | 6.92 | (0.330) | 0.158", "2.78 | 9.94 | – | 0.670", "3.43 | 12.26 | – | 1.503", "3.96 | 14.14 | – | 2.728"]}, "host_crystal": {"primitive_cell_Å": ["2.7734 -2.7734 0.0000", "-2.7734 0.0000 -2.7734", "2.7734 2.7734 0.0000"], "supercell_matrix": [[3, 6, 3], [3, 0, 3], [3, 0, -3]], "nearest_image_Å": 16.6, "means_over_directions_in_HSE06": {"optical_permittivity": 12.37, "static_permittivity": 12.4}, "masses_of_one_band_and_valley_in_HSE06": {"electron": {"density_of_states": 0.33, "harmonic_mean": 0.26}, "hole": {"density_of_states": 0.46, "harmonic_mean": 0.16}}}, "notes_on_the_results": {"notes_with_values_in_HSE06_unless_they_name_another_method": ["In the search for starts B_Si–v_Si(-2) had another spin within 0.1 eV, so its spin is undecided.", "The search for starts, in HSE06 or r²SCAN, met a state well under its own lowest B_Si–v_Si(-3), at this charge or another, in which the host had rearranged further or another defect had formed. That state wasn't taken as a start.", "In the search for starts B_Si–v_Si(-3) had another spin within 0.1 eV, so its spin is undecided.", "At the other charge's structure B_Si–v_Si(-3) has a lower electronic state than the one whose values are given: by 0.13 eV in DD-r²SCAN (net spin 2 μB) and 0.14 eV in HISS (net spin 0 μB).", "In the search for starts this pair at -2 and -3 lay above its separated parts at every Fermi level, so there it isn't bound, and would last only while they can't move.", "In DD-r²SCAN an atom ended over 0.25 Å from its start, so the values are for another structure than HSE06's.", "In DD-r²SCAN a second electron changes its orbital between the two states, so a real capture probably passes through an excited state.", "In r²SCAN the level lies outside the gap, so one of the two charges would give up its carrier to a band.", "In r²SCAN the level stops moving along the line before it reaches the valence band. An excited state, which an extended curve may follow, or other motions could still take it there, so this doesn't show that holes are captured slowly."]}, "run_times": ["HSE06 relaxation and search for lower electronic states in our DFT code, 3 runs (215 atoms): 50 to 68 s each on one H100.", "HSE06 in our DFT code: both charges' relaxations, the points of both curves, and the searches for lower electronic states (215 atoms): 445 s on one H100.", "HSE06 relaxation of the perfect supercell, and band edges in the primitive cell, in our DFT code (216 atoms): 20 s on one H200.", "HSE06 electron–phonon couplings with the band edges in our DFT code (215 atoms): 120 s on one H100.", "DD-r²SCAN in our DFT code: both charges' relaxations, the points of both curves, and the searches for lower electronic states (215 atoms): 788 s on one H100.", "DD-r²SCAN relaxation of the perfect supercell, and band edges in the primitive cell, in our DFT code (216 atoms): 28 s on one H200.", "HISS in our DFT code: both charges' relaxations, the points of both curves, and the searches for lower electronic states (215 atoms): 438 s on one H100.", "HISS relaxation of the perfect supercell, and band edges in the primitive cell, in our DFT code (216 atoms): 24 s on one H200.", "r²SCAN in our DFT code: both charges' relaxations, the points of both curves, and the searches for lower electronic states (215 atoms): 4,179 s on 32 vCPUs (AMD EPYC 9755).", "r²SCAN relaxation of the perfect supercell, and band edges in the primitive cell, in our DFT code (216 atoms): 45 s on 32 vCPUs (AMD EPYC)."]}